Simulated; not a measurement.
{"formula": "TiIrPt2", "space_group": "P4/mmm", "property": "orbital make-up of the electronic states", "method": {"name": "r²SCAN, with Löwdin's projections of the states", "program": "our DFT code", "known_error": "In our tests on 61 crystals, our DFT code and VASP agreed within 0.05 eV on a centre and 1 point on a share nine times in ten, but another choice of orbitals often changes a share by 10 to 60% of itself, and typically moves a centre by 0.1 eV, or by 0.3 for an early metal's d and 0.7 for a metal's p."}, "notes": ["Our DFT code projects the states on free atoms' orbitals, made orthogonal by Löwdin's method, and our own script averages over energy, so counts and shares are approximate.", "A shell's centre is the mean energy of the middle 80% of its filled states, over all its element's atoms, and its marks are the means around their 10% and 90% points. Its count includes its share of the bonds, so a formally empty shell has one too.", "Energies are from the Fermi level, and states are counted down to −12 eV, or −17 for Ti 3d. A shell may have gaps between its marks, so its centre is a mean and needn't be a level. Weight in a distant band can pull a mark far out, and the centre too.", "Densities of states are of both spins, and are converged to about 5%, except beside narrow peaks and in dips. Those at the Fermi level are averaged over about 0.1 eV, so beside a steep edge they take in its tail.", "The rest of the states lies in shells that aren't named, such as most elements' outer s, or in no orbital, as between the atoms. Most metals' empty p shells aren't projected on, so their neighbours' counts and shares take in part of that weight.", "These states are calculated without spin–orbit coupling, which would split Ir 5d and Pt 5d."], "values": {"filled_shells": {"Ti 3d": {"electrons_per_atom": 2.8, "centre_eV": -3.14, "lower_mark_eV": -6.3, "upper_mark_eV": -1.0}, "Ir 5d": {"electrons_per_atom": 8.0, "centre_eV": -3.25, "lower_mark_eV": -6.2, "upper_mark_eV": -1.0}, "Pt 5d": {"electrons_per_atom": 8.9, "centre_eV": -4.26, "lower_mark_eV": -6.5, "upper_mark_eV": -1.6}}, "states_at_the_fermi_level_per_eV_per_atom": 0.58, "mean_states_per_eV_per_atom_in_ranges_from_the_fermi_level": {"−1.5 to 0 eV": 0.67, "−0.3 to 0 eV": 0.52, "0 to 0.3 eV": 0.55, "0 to 1.5 eV": 0.99}, "shares_at_the_fermi_level_percent": {"Pt 5d": 52, "Ir 5d": 34, "Ti 3d": 10, "the rest": 5}, "states_at_the_fermi_level_per_eV_per_atom_of_its_element": {"Ti 3d": 0.22, "Ir 5d": 0.78, "Pt 5d": 0.61}}, "structure": {"cell": {"a": 3.86, "c": 3.954}, "sites": [["Ti", "1a", 0, 0, 0], ["Ir", "1c", 0.5, 0.5, 0], ["Pt", "2e", 0, 0.5, 0.5]], "relaxed_in": "r²SCAN", "starting_structure": "a calculated one from the Alexandria database"}, "ground_state": {"method": "r²SCAN", "program": "our DFT code", "energy_above_hull_meV_per_atom": 18, "magnetic_order": "none"}, "notes_on_the_results": {"notes": ["Within 1.5 eV of the Fermi level the density of states, per eV and atom and averaged over about 0.1 eV, is highest (2.18) at +1.10 eV. Within 1.5 eV of the Fermi level it is lowest (0.22) at +0.50 eV."]}, "run_times": {"this_property": ["Our DFT code, r²SCAN single point with density of states (4 atoms, 9×9×9 k-mesh, 17×17×17 k-mesh for the density of states): 18 s on 4 vCPUs (AMD EPYC)."]}}